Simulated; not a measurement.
{"film": "amorphous In–Zn oxide (In:Zn = 1:3)", "defect": "one H in an oxygen vacancy", "method": "Plane-wave PAW DFT in VASP 6.6.1, with the potentials In_d, Ga_d_GW, Zn, O and H, at 450 eV, in a periodic amorphous cell of about 72 metal atoms, made self-consistent at the one k-point (¼, ¼, ¼). Each run begins with a rough one in PBEsol, which in a charged cell gives a BRMIX warning, as it starts from neutral atoms. Every run is a single point at a structure that r²SCAN relaxed in our DFT code, in a cell that a learned potential had quenched. A defect's structure is a minimum from a search about one site. It needn't be the lowest there, nor its charge the stable one. The cell has one defect for about 100 O, and a uniform background cancels any charge. Its O are matched to the perfect film's by the least movement, which also names any vacant site, and a distance from the defect is from the nearest of that site and its H. r²SCAN and LAK are meta-GGAs, and HSE06 is a screened hybrid. A quadrupole coupling, as NMR sees it, is C_Q = eQV_zz/h, where V_zz is the largest principal value in size of the electric field gradient at the nucleus, with the atoms at rest and no spin. η is that tensor's asymmetry, from 0 to 1, and near 1 the sign of C_Q means little. Q is 2.85783 for ²H, −25.58 for ¹⁷O, 772 for ¹¹⁵In, 107 for ⁷¹Ga and 122 for ⁶⁷Zn, in mb (Pyykkö, Mol. Phys. 116, 1328, 2018), the last good to 8%. The cores are frozen, so their polarisation is left out. The atoms described are any H, any hydroxyl's O, the nearest metal to any H on metal and, where electrons are trapped, the nearby metal or pair of metals whose spheres gain most s electrons in r²SCAN. Beside an H, those must also match the metals that hold the electrons in our DFT code. If that leaves no O or no metal, the most changed one is added, which is that within 4 Å whose 1s level the defect moves most, up or down. In, Ga and Zn count as bonded to O within 2.65, 2.35 and 2.5 Å, and to H within 2.45, 2.2 and 2.25, and H to O within 1.3.", "film's_making": "The film is modelled by 7 cubic, periodic and stoichiometric cells of 153 atoms, with no surface and no hydrogen of their own. A learned potential cooled each from a melt, at 30 K/ps from 1,900 to 700 K, at no pressure. Most compositions were cooled more slowly, but those like this one then tend to crystallise. 3 more of this film's cells were dropped for beginning to crystallise. r²SCAN relaxed the cells to zero pressure, though a cube keeps a shear stress of about 1 GPa, and aged them: it put a vacancy (neutral, and +2) or a proton at each O, or a hydride beside each metal atom, relaxed, undid that and relaxed again, and kept any form that was over 0.04 eV lower with no O–O or metal–metal bond. A wider search can still find lower ones. A sputtered or ALD film isn't made so, and its structure may differ.", "known_errors": "Against PySCF's r²SCAN with all electrons in 11 small molecules, the gradients at In, Ga and Zn were on average 10 to 12% too small with the usual potentials, and 2 to 4% with semicore ones, which free the next s and p shells. With either they were about 4% too small at O, and 3% too large at H. In four cells of amorphous InGaZnO₄, semicore potentials raised In's by 10%, Ga's by 9% and Zn's by 4%. No value here is corrected for that. In five defects' cells with the usual potentials, a cutoff of 600 eV or four k-points moved an element's in r²SCAN by under 1% on average. No larger cell was tried, and no second code has repeated a film.", "lab_check": "Against seven measured couplings of Zn, Ga and O in crystalline oxides and hydroxides, r²SCAN's median miss was 20%, which misses our bar of 15%, LAK's 20% and HSE06's 18%. r²SCAN's were 20 to 26% too small at three Ga, 43% at the one Zn, and up to 17% too large at three O. With semicore potentials, which we tried afterwards, its median miss was 18%. We found none at In or H, or in a film.", "series": "Quadrupole couplings: single H atoms in oxygen vacancies in amorphous In–Zn oxide (In:Zn = 1:3)", "cell": {"name": "cell 2, site 141", "atoms_with_no_defect": "In18 Zn54 O81", "side_Å": 12.27, "film's_density_g/cm³": 6.03}, "charge": "−1", "hydrogen_is": "H on metal", "metals_about_the_vacant_site_in_the_perfect_film": "InZn3", "atoms_within_4_Å_of_the_defect_or_described_below,_by_their_numbers_in_this_cell,_xyz_in_Å": "the vacant site: -2.87 1.50 -2.22; H 152: 0.00 0.00 0.00; Zn 32: -2.45 0.38 -1.34; Zn 18: 0.35 -1.53 0.26; Zn 23: -4.22 2.22 -1.41; Zn 31: -2.05 3.10 -1.89; Zn 56: -0.02 1.79 -0.57; O 91: -0.75 0.81 -2.13; Zn 61: 2.42 0.29 0.29; O 142: 1.75 -1.00 1.63; O 149: -2.17 3.47 -3.85; Zn 57: -1.62 1.65 -4.55; O 143: -2.55 -0.09 0.75; O 150: -3.28 -1.24 -2.11; O 128: 1.81 2.15 0.22; Zn 30: -1.77 1.23 1.89; Zn 27: -4.62 0.61 -4.35; O 136: 2.48 -0.50 -1.49; O 115: -2.72 0.04 -4.80; O 92: -0.11 1.11 2.87; O 133: -0.91 2.83 0.93; O 102: -4.86 3.94 -2.00; O 76: -0.82 -2.80 1.26; In 6: 1.11 0.16 -2.98; O 73: -4.73 2.49 -4.65; O 86: 0.98 -3.09 -0.77; O 137: -0.19 3.53 -1.68; Zn 50: -4.02 4.32 -3.77; O 134: -5.41 1.86 0.08; O 106: -2.61 4.37 -0.28; In 16: -4.62 -0.15 0.43; In 10: 0.92 2.81 2.06; In 4: 0.84 -0.52 3.55; In 15: -2.12 -1.75 -3.80; Zn 67: -2.56 -1.97 1.79; O 120: 0.29 1.59 -4.52; Zn 38: -5.19 -1.73 -2.51; Zn 34: 0.33 -3.03 -2.58", "about_this_form": ["A wider search in r²SCAN has since found a lower form at this site and charge.", "Its H is bonded as at charge +1, and metals nearby trap the two further electrons. Except in Ga-rich films with no In, such forms nearly always lie over their site's form at +1 in HSE06, even with the Fermi level at the conduction edge."], "nuclei": [{"nucleus": "²H of atom 152", "is": "an H on metal", "neighbours_(and_how_many_O_each_metal_has)": "Zn at 1.59 Å (3 O), Zn at 1.88 Å (4 O); nearest O at 2.40 and 2.59 Å", "C_Q_MHz": {"r²SCAN": 0.078, "LAK": 0.081, "HSE06": 0.082}, "η": {"r²SCAN": 0.06, "LAK": 0.07, "HSE06": 0.07}}, {"nucleus": "¹⁷O of atom 91", "is": "the most changed O within 4 Å", "neighbours_(and_how_many_O_each_metal_has)": "Zn at 1.92 Å (3 O), Zn at 1.98 Å (4 O), In at 2.15 Å (6 O)", "from_the_defect_Å": 2.23, "in_the_perfect_film": "Zn at 1.95 Å (4 O), Zn at 1.98 Å (4 O), Zn at 2.01 Å (4 O), In at 2.22 Å (6 O)", "moved_from_there_Å": 1.41, "in_the_perfect_film_in_r²SCAN": {"C_Q_MHz": 1.53, "η": 0.84}, "C_Q_MHz": {"r²SCAN": 4.61, "LAK": 4.36, "HSE06": 4.71}, "η": {"r²SCAN": 0.73, "LAK": 0.72, "HSE06": 0.78}}, {"nucleus": "⁶⁷Zn of atom 18", "is": "the nearest metal to an H on metal", "neighbours": "O at 1.97, 1.99 and 2.03 Å; H at 1.59 Å; nearest metal Zn at 2.75 Å", "from_the_defect_Å": 1.59, "in_the_perfect_film": "O at 1.97, 1.98, 2.00 and 2.01 Å; nearest metal Zn at 2.87 Å", "moved_from_there_Å": 0.17, "in_the_perfect_film_in_r²SCAN": {"C_Q_MHz": 12.1, "η": 0.41}, "C_Q_MHz": {"r²SCAN": -22.9, "LAK": -23.4, "HSE06": -24.2}, "η": {"r²SCAN": 0.17, "LAK": 0.17, "HSE06": 0.15}}, {"nucleus": "⁶⁷Zn of atom 23", "is": "a metal with a share of the trapped electrons", "neighbours": "O at 1.92 and 1.94 Å; nearest metal Zn at 2.39 Å", "from_the_defect_Å": 1.74, "in_the_perfect_film": "O at 1.96, 2.00, 2.04, 2.20 and 2.29 Å; nearest metal Zn at 2.76 Å", "moved_from_there_Å": 1.08, "s_electrons_gained_in_r²SCAN": 0.18, "in_the_perfect_film_in_r²SCAN": {"C_Q_MHz": -16.8, "η": 0.34}, "C_Q_MHz": {"r²SCAN": 44.2, "LAK": 45.0, "HSE06": 45.6}, "η": {"r²SCAN": 0.23, "LAK": 0.26, "HSE06": 0.28}}, {"nucleus": "⁶⁷Zn of atom 31", "is": "a metal with a share of the trapped electrons", "neighbours": "O at 1.92, 1.99 and 2.13 Å; nearest metal Zn at 2.39 Å", "from_the_defect_Å": 1.83, "in_the_perfect_film": "O at 1.95, 1.97, 1.99 and 2.05 Å; nearest metal Zn at 2.83 Å", "moved_from_there_Å": 0.33, "s_electrons_gained_in_r²SCAN": 0.05, "in_the_perfect_film_in_r²SCAN": {"C_Q_MHz": 19.3, "η": 0.85}, "C_Q_MHz": {"r²SCAN": 24.8, "LAK": 25.2, "HSE06": 25.1}, "η": {"r²SCAN": 0.67, "LAK": 0.68, "HSE06": 0.67}}], "other_atoms_within_4_Å": {"columns": "the atom (and its neighbours), its distance from the defect in Å, C_Q in MHz in the perfect film in r²SCAN, the same here in r²SCAN, LAK and HSE06, and η here in r²SCAN", "rows": ["Zn 32 (3 O, was 4 O) 1.48 13.8 14.1 14.5 14.8 0.89", "Zn 56 (4 O and 1 H, was 4 O) 1.88 -14.6 -17.8 -18.0 -18.4 0.84", "Zn 61 (4 O) 2.45 8.1 10.4 10.6 10.6 0.10", "O 142 (InZn3) 2.59 -1.27 -2.31 -2.19 -2.46 0.89", "O 149 (Zn4) 2.65 3.33 4.06 3.85 4.15 0.41", "Zn 57 (4 O, was 5 O) 2.65 19.1 19.5 19.9 19.9 0.82", "O 143 (InZn3) 2.66 -2.31 -2.51 -2.43 -2.63 0.80", "O 150 (InZn3) 2.77 3.06 3.01 2.84 3.19 0.20", "O 128 (InZn3) 2.81 -1.35 -1.41 -1.40 -1.44 0.67", "Zn 30 (4 O) 2.87 20.7 -20.7 -21.0 -21.4 0.88", "Zn 27 (3 O, was 4 O) 2.89 28.6 45.8 46.7 46.4 0.60", "O 136 (InZn2) 2.94 4.88 5.16 4.90 5.33 0.66", "O 115 (InZn3) 2.96 -1.46 -1.50 -1.38 -1.63 0.99", "O 92 (In2Zn) 3.08 4.67 4.89 4.56 5.12 0.29", "O 133 (InZn4) 3.11 2.41 2.10 2.09 2.06 0.62", "O 102 (InZn3) 3.16 1.26 -0.96 -0.95 -0.93 0.26", "O 76 (Zn4) 3.18 1.77 2.09 2.09 2.07 0.15", "In 6 (6 O) 3.18 157 -119 -119 -127 0.77", "O 73 (InZn3, was InZn4) 3.22 3.36 -3.40 -3.28 -3.50 0.68", "O 86 (Zn4) 3.33 -1.76 -1.76 -1.66 -1.83 0.74", "O 137 (InZn3) 3.40 -1.74 -2.48 -2.30 -2.68 0.55", "Zn 50 (5 O) 3.41 17.4 9.9 10.2 10.2 0.74", "O 134 (InZn3) 3.45 -4.43 -3.54 -3.36 -3.73 0.32", "O 106 (InZn3) 3.48 2.42 -2.17 -2.15 2.23 0.90", "In 16 (5 O) 3.58 -224 -116 -115 -125 0.48", "In 10 (6 O) 3.61 126 143 143 149 0.11", "In 4 (5 O) 3.69 -314 -289 -287 -306 0.82", "In 15 (5 O) 3.69 271 276 273 290 0.47", "Zn 67 (5 O) 3.70 21.0 18.0 18.4 18.2 0.64", "O 120 (In2Zn2) 3.91 1.35 -2.15 -2.04 -2.23 0.96", "Zn 38 (4 O) 3.99 -18.3 -18.6 -18.8 -19.4 0.45", "Zn 34 (4 O) 3.99 -19.9 -20.6 -20.8 -21.5 0.87"]}, "run_times": ["r²SCAN ground state, with core levels and field gradients, in VASP, 2 runs (153 atoms): 330 to 742 s each on 16 vCPUs (Intel Xeon).", "LAK ground state, with core levels and field gradients, in VASP (153 atoms): 522 s on 16 vCPUs (Intel Xeon).", "HSE06 ground state, with core levels and field gradients, in VASP (153 atoms): 2,215 s on 16 vCPUs (AMD EPYC)."]}